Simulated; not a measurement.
{"step": "SiH2Br* → SiHBr* + H*", "face": "Mo(110)", "about": "Part of a network of reactions for the thermal atomic layer deposition of Mo on itself. The slab was cut from the crystal at rev-vdW-DF2's lattice (a = 3.149 Å), and is 6.7 Å thick, with its lowest 50% of atoms held. In rev-vdW-DF2's tests of this slab with Cl, CO and an adatom, a finer k-mesh than the energies' moved an energy of adsorption by up to 0.03 eV (1.5%), a wider cell (where the site was the same) by 0.02 eV (0.8%), and more held layers by 0.02 eV (0.9%), where the percentages are of those energies' mean size. ", "method": "Plane-wave PAW DFT in our DFT code. rev-vdW-DF2 made the structures and vibrations, from starts that learned potentials proposed, and r²SCAN+rVV10, optB88-vdW and RPBE are single points on those structures. optB88-vdW is close kin to rev-vdW-DF2, so their agreement shows little, and RPBE has no dispersion, so it binds large fragments too weakly. A star marks what is adsorbed. Each fragment is alone in its cell on a clean face, where a film that grows is crowded and rough. Energies are electronic, with no zero-point energy unless they say so. The slab is Mo64, with its lowest 32 atoms held, in a cell of 1.12 nm² by 25 Å, with a dipole correction. Its k-mesh is 2×2 shifted for structures and 3×3 for energies, which are extrapolated from a Gaussian smearing of 0.2 eV. Each energy had a search for lower electronic states. rev-vdW-DF2's also tested for a magnet, and the other methods have spin only where it found one. Wavenumbers are with the slab held still, so by the reduced mass the stretch of a bond to one of its atoms is too low, by up to about half where that atom is much the lighter. Reactants and products are each at their lowest found, and apart, from runs that aren't among those timed here. Atoms count as bonded within 1.22 times the sum of their covalent radii plus 0.1 Å, and hollows of different stacking aren't told apart.", "search": "The learned potential PET-MAD began 18 scans and 40 guesses with the bonds half made, and refined the lowest, which it also tried at 24 other places. Another learned potential climbed from 32 copies of the lowest tops. DFT tried 1 of the lowest paths, and a lower one may exist. Moves between sites and conformers are taken to be faster than the step. One calculator jumped between all these structures, which is the likely cause of any warning on its trajectory's energy.", "known_errors": ["Against 15 barriers of small molecules on Ru, Rh, Ir and NiAl, derived from measurements (three are those of functionals that match molecular beams, one of them RPBE), the mean absolute error was 0.41 eV (46% of the mean size) in rev-vdW-DF2, 0.50 (55%) in r²SCAN+rVV10, 0.35 (39%) in optB88-vdW and 0.16 (18%) in RPBE. On average rev-vdW-DF2 put the 7 from the gas 0.56 eV (77%) too low, the 5 splittings on the surface 0.29 eV (31%) too low and the 3 recombinations 0.28 eV (22%) too high. In rev-vdW-DF2, 29 differences between them of over 0.2 eV (0.87 on average) were 58% off, and 86% had the right sign. So rev-vdW-DF2 missed our pass mark (0.2 eV and 25%, with differences under 50% off and 85% right in sign). RPBE met it. Trends between faces are barely tested. No measured case had a halogen, a precursor or a large ligand, or was on Mo or a silicide.", "A random 162 steps were searched again on PET-MAD alone, about three times as hard and from another seed. In rev-vdW-DF2 its top was over 0.1 eV lower (about 14% of a typical barrier) in 24, and that much higher in 11. Only 10 of the lower ones were converged saddles that lead to the products, and those were at most 0.5 eV lower.", "As a test of the program alone, VASP made r²SCAN+rVV10 single points on the same structures for 1099 steps of smaller fragments without spin. Its barriers differed from our DFT code's by a mean 0.004 eV (0.6% of their mean size), and by at most 0.03."], "outcome": "The top is a saddle that was converged on DFT's forces, with a negative curvature along its mode. DFT relaxations from its two sides gave the structures before and after it. Those could stop at 0.05 eV/Å, so either may be a shelf and no true minimum.", "top_above_the_reactants_eV": {"rev-vdW-DF2": 0.11, "r²SCAN+rVV10": 0.11, "optB88-vdW": 0.13, "RPBE": 0.11, "range": "0.02 eV, 17% of their mean size (0.02 eV without RPBE)"}, "reaction_energy_eV": {"rev-vdW-DF2": -0.44, "r²SCAN+rVV10": -0.49, "optB88-vdW": -0.43, "RPBE": -0.44, "range": "0.06 eV, 13% of their mean size (0.06 eV without RPBE)", "signs": "agree"}, "rates": {"about": "By transition-state theory, at kT/h over the highest in free energy of the top and the two sides, with no tunnelling, diffusion or count of equivalent paths. Where two fragments meet, a constant is per site, and is to be multiplied by both coverages. The adsorbate's atoms vibrate harmonically on a rigid slab, with imaginary modes and those under 50 cm⁻¹ raised to that, which understates the entropy of what is loosely bound.", "°C": [200, 300, 400], "forward": {"rev-vdW-DF2_zero_point_change_to_the_top_eV": -0.08, "rev-vdW-DF2_prefactor_over_the_top_at_300_°C_per_s": "1.2e+13", "log10_rate_constant_per_s": {"rev-vdW-DF2": [12.7, 12.8, 12.9], "r²SCAN+rVV10": [12.7, 12.8, 12.9], "optB88-vdW": [12.5, 12.6, 12.8], "RPBE": [12.7, 12.9, 13.0], "range": [0.2, 0.3, 0.2], "range_without_RPBE": [0.2, 0.2, 0.1]}}, "backward": {"rev-vdW-DF2_zero_point_change_to_the_top_eV": -0.05, "rev-vdW-DF2_prefactor_over_the_top_at_300_°C_per_s": "5.6e+12", "log10_rate_constant_per_s": {"rev-vdW-DF2": [7.3, 8.3, 9.0], "r²SCAN+rVV10": [6.9, 7.9, 8.7], "optB88-vdW": [7.2, 8.2, 9.0], "RPBE": [7.3, 8.3, 9.0], "range": [0.4, 0.4, 0.3], "range_without_RPBE": [0.4, 0.4, 0.3]}}}, "in_rev-vdW-DF2": {"apart": {"SiH2Br*": "Si to 3 Mo; H to 1 Mo (×2)", "H*": "H to 3 Mo", "SiHBr*": "Si to 4 Mo; H to 1 Mo"}, "along_the_path": {"before": {"eV_against_the_top_on_the_structures_mesh": -0.11, "parting_Si1–H2_Å": 1.69, "bonded": "Si to 3 Mo; H to 1 Mo (×2)"}, "top": {"eV_against_the_top_on_the_structures_mesh": 0.0, "parting_Si1–H2_Å": 1.85, "bonded": "Si to 3 Mo; H to 1 Mo (×2)"}, "after": {"eV_against_the_top_on_the_structures_mesh": -0.37, "parting_Si1–H2_Å": 2.83, "bonded": "Si to 3 Mo; H to 3 Mo; H to 1 Mo"}}, "at_the_top": {"bonds_to_the_slab_Å": {"Si1–Mo(s)": [2.5, 2.52, 2.53], "H2–Mo(s)": [1.83], "H3–Mo(s)": [1.82]}, "own_bonds_Å": {"Si1–H2": 1.85, "Si1–H3": 1.82, "Si1–Br4": 2.24}, "bader_charge_e": -0.63, "bader_charges_e": {"Si1": 0.86, "H2": -0.43, "H3": -0.43, "Br4": -0.64}, "work_function_eV": {"clean": 4.84, "with_it": 5.03}, "d_band_centre_of_the_bonded_atoms_when_clean_eV": -0.21, "largest_move_of_a_slab_atom_Å": 0.14, "wavenumbers_cm-1": "393i 38 46 141 197 208 428 491 527 619 1526 1533", "structure_Å": "Si1 0.00 0.00 1.85; H2 -1.78 -0.48 1.67; H3 1.44 -1.11 1.93; Br4 -0.18 0.16 4.07; Mo(s) -1.33 -1.08 0.00; Mo(s) 1.48 -1.10 0.11; Mo(s) 0.53 1.58 -0.01"}}, "run_times": ["a search for a fragment's poses with the learned potential PET-MAD (68 atoms): 126 s on 16 vCPUs (AMD EPYC).", "a search for a step's saddles with the learned potential PET-MAD (68 atoms): 799 s on 16 vCPUs (Intel Xeon).", "rev-vdW-DF2 search for a saddle and its ends in our DFT code, with the learned potential PET-MAD choosing the steps (68 atoms): 482 s on 16 vCPUs (Intel Xeon).", "rev-vdW-DF2 relaxation of a slab in our DFT code (64 atoms): 29 s on 16 vCPUs (AMD EPYC).", "rev-vdW-DF2 single point on a slab in our DFT code, with a search for lower electronic states, 3 runs (64 to 68 atoms): 20 to 368 s each on 16 vCPUs (AMD EPYC, Intel Xeon).", "r²SCAN+rVV10 single point on a slab in our DFT code, with a search for lower electronic states, 2 runs (64 to 68 atoms): 166 to 726 s each on 16 vCPUs (AMD EPYC, Intel Xeon).", "optB88-vdW single point on a slab in our DFT code, with a search for lower electronic states, 2 runs (64 to 68 atoms): 41 to 141 s each on 16 vCPUs (AMD EPYC, Intel Xeon).", "RPBE single point on a slab in our DFT code, with a search for lower electronic states, 2 runs (64 to 68 atoms): 45 to 189 s each on 16 vCPUs (AMD EPYC, Intel Xeon).", "searches for saddles and their ends with a learned potential, and not DFT (68 atoms): 20 s on one shared H100.", "rev-vdW-DF2 force constants of an adsorbate by finite differences in our DFT code (68 atoms): 269 s on 16 vCPUs (AMD EPYC)."]}